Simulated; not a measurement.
{"formula": "SrPd2", "space_group": "Fd-3m", "property": "surface energy and work function", "of": {"face": "(1 0 0)", "termination": "half a plane of Sr, with 2 Pd at 0.98 Å beneath it as cut"}, "method": {"name": "r²SCAN on a slab", "program": "dft", "known_error": "In our r²SCAN tests, work functions were 0.2 eV too low on average and up to 0.7 (37 faces of 16 crystals), and five elements' mean surface energies within 21% of measurement; compounds' are untested."}, "notes": ["The surface stress is rough: in our test on one face of a metal, it went from 0.8 to 1.9 N/m with the mesh and the thickness.", "The cut leaves half of one plane on each side, and a face that ends in a whole plane can have very different values.", "The cut breaks 32.4 Sr–Pd (3.26 Å), 13.0 Pd–Pd (2.78 Å) and 6.5 Sr–Sr (3.40 Å) bonds per nm², for the two new faces together.", "The slab is bare and stoichiometric. A learned potential (PET-OMat) chose its cut and starting positions, from which r²SCAN relaxed it. A reconstruction may have been missed, and no other thickness was tried."], "structure": {"origin_choice": 2, "cell": {"a": 7.857}, "sites": [["Sr", "8a", 0.125, 0.125, 0.125], ["Pd", "16d", 0.5, 0.5, 0.5]], "relaxed_in": "r²SCAN", "starting_structure": "a measured one from the Crystallography Open Database", "slab": {"atoms": 48, "thickness_A": 15.7, "surface_cell": {"a": 7.86, "b": 7.86, "gamma": 90.0}}}, "values": {"surface_energy_J_per_m2": 1.06, "work_function_eV": 3.05, "tensile_surface_stress_averaged_over_directions_N_per_m": 1.1, "outer_atoms_move_out_from_slab_middle_A": {"Sr": -0.15}}, "ground_state": {"method": "r²SCAN", "program": "dft", "energy_above_hull_meV_per_atom": 0, "magnetic_order": "none"}, "notes_on_the_results": {"notes": ["Another cut of this face gives 1.16 J/m², as the mean of its two sides.", "Another cut of this face gives 1.1 J/m²."]}, "run_times": {"this_property": ["The learned potential PET-OMat, first guess at the structure, which DFT may not use (6 atoms): 11 s on 4 vCPUs (Intel Xeon).", "The learned potential PET-OMat, screening and relaxations of candidate slabs, 3 runs (at most 112 atoms): from 34 s (1 face) to 2.2 min (7 faces) on 16 vCPUs, summing to 3.5 min.", "r²SCAN relaxation in a fixed cell, 7 runs (cell with vacuum): from 23 s (18 atoms, 49 k-points, 4 steps) to 83 s (30 atoms, 35 k-points, 4 steps) on 16 vCPUs (AMD EPYC), summing to 5.9 min.", "r²SCAN single point, 10 runs: from 24 s (18 atoms, 100 k-points, cell with vacuum) to 1.7 min (30 atoms, 70 k-points, cell with vacuum) on 16 vCPUs (AMD EPYC), summing to 9.5 min.", "r²SCAN single point, 3 runs (6 atoms): from 52 s (1,500 k-points) to 99 s (1,680 k-points) on 4 vCPUs (AMD EPYC), summing to 3.5 min.", "Together these used 5.3 vCPU-hours.", "These runs were for 7 cuts of its faces together."]}}